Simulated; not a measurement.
{"material": "amorphous Hf₈₁Si₁₉ oxynitride with 36% N", "family": "amorphous high-κ oxides", "design": {"base": "Hf", "second": "Si", "second_percent": 19, "third": null, "third_percent": 0, "fourth": null, "fourth_percent": 0, "nitrogen": 36}, "nominal_atomic_percent": {"Hf": 30.06, "N": 22.64, "O": 40.25, "Si": 7.05}, "method": "One cell of this glass, which learned potentials quenched from the melt and DFT then relaxed. One cell's values scatter about the glass's. Springs kept the hot anions from pairing. So fast a quench leaves more disorder than a real glass has, and the composition may really crystallise or unmix. VASP then calculated the cells in r²SCAN+rVV10 at one k-point, without spin. A cell counts as relaxed if no force is over 0.15 eV/Å. A learned potential proposes how the ions follow a strain or a field, and directions in which it slides are pinned. That can leave one cell's modulus a fifth too high. The moduli are Voigt's averages, an upper bound. Neighbours are counted within 1.32 times the cation's usual distance to its three nearest anions, and their means are over the cations. The mean bond length averages each kind of bond's median. The formation energy is from the elements' crystals and molecules, whose runs had their own cutoff and k-meshes, with no correction. The electrons' responses are plain r²SCAN's. The spectrum is of independent electrons on a finer mesh, with the empty bands raised by HSE06's shift. Tauc's line is fitted where α is 30,000 to 200,000 per cm, and no gap is given where it ends well below the cells' lowest transitions. The index is at 633 nm, from ε∞ in a finite field, with that spectrum's dispersion.", "check_against_measurements": {"summary": "Against measurements on dense films and bulk glasses of oxides and oxynitrides, this method's mean error, and its root-mean-square error in a change, were: density 1% low and 5% (45 cases); Young's modulus 18% low and 21% (29 cases); index 1% high and 3% (34 cases); dielectric constant κ 3% low and 37% (76 cases); Tauc gap 13% low and 23% (31 cases, and 1 with no value). Over amorphous materials of all sorts, they were 1% high and 2% for 50 bond lengths, and 1% high and 13% for 53 coordination numbers. No formation energy or thermal conductivity was compared.", "properties": {"density": {"bar": "met", "least_change_taken_as_resolved": "12%"}, "Young's modulus": {"bar": "missed, with an error in a change of 21% (23% among films), against a bar of 11% and 64% for predicting no change", "least_change_taken_as_resolved": "26%"}, "refractive index": {"bar": "missed, with an error in a change of 4.1% among films, against a bar of 3.5% and 19% for predicting no change", "least_change_taken_as_resolved": "7%"}, "dielectric constant κ": {"bar": "missed, with an error in a change of 37% (45% among films), against a bar of 15% and 90% for predicting no change", "least_change_taken_as_resolved": "57%"}, "Tauc gap": {"bar": "missed, with an error in a change of 23%, against a bar of 9% and 39% for predicting no change", "least_change_taken_as_resolved": "26%"}, "mean bond length": {"bar": "missed, with an error in a change of 2.7% among films, against a bar of 2% and 22% for predicting no change", "least_change_taken_as_resolved": "4%"}, "mean coordination number": {"bar": "missed, with an error in a change of 13% (15% among films), against a bar of 10% and 69% for predicting no change", "least_change_taken_as_resolved": "17%"}}}, "atoms_in_the_cell": {"Hf": 29, "N": 22, "O": 39, "Si": 7}, "density_g_per_cm3": 8.781, "youngs_modulus_gpa": 168.045, "mean_coordination": 5.694, "mean_bond_length_angstrom": 2.063, "formation_energy_ev_per_atom": -2.82, "static_dielectric_constant": 19.535, "refractive_index": 2.268, "tauc_gap_ev": 3.728, "bulk_modulus_gpa": 133.668, "shear_modulus_gpa": 65.11, "electronic_dielectric_constant": 4.908, "hse06_gap_between_levels_at_gamma_ev": 3.634, "failures": [], "structure_from_the_learned_potential": {"cubic_cell_side_angstrom": 10.633, "positions_angstrom": {"Hf": [[1.235, 0.626, 0.185], [7.493, 1.89, 6.091], [8.107, 5.241, 0.747], [9.52, 9.126, 0.641], [9.923, 7.236, 8.325], [7.743, 4.539, 8.278], [4.602, 1.934, 7.567], [9.35, 7.22, 3.135], [1.062, 6.67, 1.376], [1.988, 9.512, 3.268], [10.273, 1.787, 7.654], [3.065, 5.901, 4.296], [7.223, 7.348, 6.224], [5.303, 7.249, 9.008], [1.732, 1.603, 5.103], [0.088, 4.093, 9.868], [4.647, 5.589, 1.444], [7.787, 9.755, 8.442], [0.586, 3.672, 2.417], [6.475, 8.85, 3.46], [5.328, 2.88, 10.369], [2.836, 4.445, 7.487], [6.645, 4.272, 3.599], [3.382, 1.999, 2.269], [1.909, 9.752, 8.03], [8.734, 1.722, 0.34], [9.522, 9.57, 5.504], [10.487, 4.589, 6.252], [4.297, 10.491, 10.435]], "N": [[0.833, 4.174, 7.963], [5.447, 1.069, 9.176], [5.641, 0.637, 5.916], [6.139, 3.289, 6.885], [8.783, 8.479, 7.117], [7.976, 2.961, 4.459], [10.411, 2.052, 9.667], [6.055, 8.808, 7.705], [6.457, 6.474, 0.011], [1.49, 5.669, 5.696], [8.719, 0.525, 7.201], [2.554, 7.887, 4.559], [4.102, 3.554, 8.819], [6.727, 5.574, 5.211], [1.0, 8.073, 7.22], [7.824, 8.588, 1.776], [8.117, 8.286, 4.528], [2.726, 10.444, 1.419], [9.173, 5.383, 9.457], [6.228, 5.92, 7.752], [3.291, 0.665, 4.035], [0.386, 8.501, 2.156]], "O": [[7.352, 3.326, 9.924], [3.319, 6.418, 8.143], [5.129, 2.509, 3.737], [3.715, 6.618, 10.533], [1.218, 4.741, 0.696], [8.05, 5.647, 2.799], [10.517, 7.783, 4.847], [4.794, 5.243, 3.412], [9.481, 3.677, 1.046], [4.15, 5.081, 5.987], [7.895, 1.635, 2.119], [5.726, 8.943, 10.47], [8.539, 0.438, 4.482], [3.271, 8.676, 9.295], [1.116, 6.976, 9.861], [5.814, 0.0, 3.319], [8.831, 3.242, 7.23], [2.151, 3.242, 3.682], [4.884, 1.364, 1.039], [6.371, 4.255, 1.487], [1.626, 2.306, 1.281], [0.498, 9.691, 9.64], [0.713, 10.441, 4.509], [3.932, 3.745, 1.096], [0.22, 5.622, 3.035], [5.493, 8.514, 5.285], [10.098, 0.373, 1.189], [0.129, 2.69, 5.755], [2.705, 0.637, 9.342], [8.149, 10.62, 10.234], [9.582, 6.747, 1.039], [1.093, 0.602, 6.944], [5.429, 7.662, 2.157], [2.931, 2.572, 6.463], [9.062, 5.923, 6.89], [10.257, 2.166, 3.257], [8.725, 8.254, 9.598], [2.805, 6.253, 2.302], [3.631, 9.969, 6.917]], "Si": [[6.503, 7.942, 0.895], [2.652, 7.158, 9.422], [1.287, 7.42, 5.659], [4.973, 0.977, 4.31], [8.705, 1.763, 3.51], [5.15, 9.638, 6.473], [5.736, 4.902, 6.392]]}}, "structure_relaxed_by_dft": {"cubic_cell_side_angstrom": 10.604, "positions_angstrom": {"Hf": [[1.251, 0.634, 0.201], [7.477, 1.895, 6.088], [8.106, 5.245, 0.753], [9.489, 9.123, 0.654], [9.869, 7.228, 8.326], [7.695, 4.543, 8.241], [4.517, 1.845, 7.53], [9.335, 7.217, 3.149], [1.091, 6.694, 1.361], [2.008, 9.438, 3.277], [10.235, 1.793, 7.665], [2.975, 5.671, 4.205], [7.167, 7.338, 6.214], [5.253, 7.214, 8.967], [1.624, 1.581, 5.049], [0.11, 4.111, 9.849], [4.662, 5.606, 1.421], [7.693, 9.764, 8.479], [0.614, 3.706, 2.405], [6.425, 8.819, 3.449], [5.334, 2.87, 10.301], [2.777, 4.393, 7.426], [6.661, 4.247, 3.585], [3.437, 2.046, 2.233], [1.874, 9.731, 8.002], [8.724, 1.739, 0.359], [9.501, 9.521, 5.55], [10.369, 4.585, 6.214], [4.294, 10.44, 10.391]], "N": [[0.765, 4.165, 7.932], [5.493, 1.035, 9.112], [5.628, 0.621, 5.882], [6.079, 3.257, 6.831], [8.706, 8.464, 7.143], [8.073, 3.022, 4.499], [10.402, 2.063, 9.682], [5.994, 8.755, 7.657], [6.433, 6.445, 0.005], [1.448, 5.603, 5.727], [8.665, 0.529, 7.241], [2.512, 7.775, 4.508], [4.064, 3.494, 8.767], [6.681, 5.562, 5.182], [0.992, 8.034, 7.206], [7.806, 8.547, 1.786], [8.079, 8.304, 4.536], [2.758, 10.39, 1.38], [9.134, 5.378, 9.447], [6.146, 5.885, 7.714], [3.26, 0.731, 4.001], [0.389, 8.496, 2.183]], "O": [[7.368, 3.301, 9.894], [3.289, 6.364, 8.069], [5.17, 2.515, 3.72], [3.687, 6.577, 10.453], [1.26, 4.752, 0.71], [8.066, 5.633, 2.809], [10.446, 7.698, 4.887], [4.792, 5.212, 3.381], [9.492, 3.685, 1.079], [4.093, 5.017, 5.92], [7.996, 1.684, 2.187], [5.76, 8.927, 10.39], [8.584, 0.487, 4.549], [3.274, 8.634, 9.222], [1.087, 6.956, 9.813], [5.772, 0.002, 3.28], [8.772, 3.214, 7.237], [2.244, 3.479, 3.648], [4.889, 1.365, 0.997], [6.385, 4.24, 1.474], [1.65, 2.303, 1.319], [0.493, 9.677, 9.602], [0.73, 10.34, 4.525], [3.956, 3.744, 1.054], [0.285, 5.644, 3.037], [5.421, 8.491, 5.237], [10.107, 0.383, 1.21], [0.099, 2.685, 5.78], [2.713, 0.643, 9.296], [8.122, 10.601, 10.269], [9.588, 6.748, 1.049], [1.037, 0.574, 6.89], [5.39, 7.66, 2.104], [2.844, 2.534, 6.435], [8.954, 5.906, 6.913], [10.408, 2.117, 3.355], [8.676, 8.249, 9.6], [2.847, 6.276, 2.247], [3.616, 10.029, 6.91]], "Si": [[6.507, 7.924, 0.87], [2.62, 7.121, 9.334], [1.296, 7.347, 5.647], [4.954, 0.983, 4.293], [8.807, 1.801, 3.579], [5.115, 9.607, 6.436], [5.677, 4.867, 6.344]]}}, "run_times": ["melt and quench on the learned potential PET-MAD-S 1.6 (with VASP's single points, to correct its pressure), 6 runs (97 atoms): 3,283 to 7,360 s each on 4 vCPUs (AMD EPYC, Intel Xeon).", "r²SCAN+rVV10 relaxation in VASP, 6 runs (97 atoms): 333 to 913 s each on 16 vCPUs (AMD EPYC, Intel Xeon).", "r²SCAN response to a field in VASP, 4 runs (97 atoms): 1,292 to 2,498 s each on 16 vCPUs (AMD EPYC, Intel Xeon).", "r²SCAN+rVV10 force constants in VASP, 4 runs (97 atoms): 396 to 633 s each on 16 vCPUs (AMD EPYC).", "r²SCAN+rVV10 elastic constants in VASP, 6 runs (97 atoms): 822 to 1,423 s each on 16 vCPUs (AMD EPYC).", "HSE06 levels in VASP, 4 runs (97 atoms): 200 to 269 s each on 16 vCPUs (AMD EPYC).", "r²SCAN optical spectrum in VASP, 4 runs (97 atoms): 669 to 1,073 s each on 16 vCPUs (AMD EPYC, Intel Xeon)."]}